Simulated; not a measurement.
{"formula": "CsGdHgSe3", "space_group": "Cmcm", "property": "relaxed structure and ground state", "method": {"name": "revPBE+D3", "program": "dft", "in_general": "The crystal is relaxed with density functional theory in a plane-wave PAW code, using revPBE+D3, with spin. That is revPBE, a GGA functional, with the D3(BJ) correction for dispersion forces. DFT starts from a learned potential's guess (PET-MAD or PET-OMat) where that lies near the starting structure, and from the starting structure too where the guess goes far. A few collinear magnetic orders are tried wherever a moment survives, and the relaxation keeps the starting symmetry unless such an order lowers it. All this is at 0 K, for perfectly ordered crystals, without zero-point energy, spin–orbit coupling or a Hubbard U."}, "values": {"volume_Å3_per_atom": 30.94, "density_g_per_cm3": 6.51, "formation_energy_eV_per_atom": -1.237, "band_gap_eV": 1.39, "least_direct_gap_eV": 1.39, "magnetic_order": "antiferromagnetic", "net_spin_moment_μB_per_formula_unit": 0.0, "largest_atomic_spin_moment_μB": 6.88}, "structure": {"cell": {"a": 4.233, "b": 15.918, "c": 11.021}, "sites": [["Cs", "4c", 0, 0.2554, 0.25], ["Gd", "4a", 0, 0, 0], ["Hg", "4c", 0, 0.5464, 0.25], ["Se", "4c", 0, 0.9372, 0.25], ["Se", "8f", 0, 0.3767, 0.5403]], "relaxed_in": "revPBE+D3", "starting_structure": "a measured one from the Crystallography Open Database", "before_relaxation": {"space_group": "Cmcm", "cell": {"a": 4.276, "b": 15.877, "c": 11.114}, "sites": [["Cs", "4c", 0, 0.2566, 0.25], ["Gd", "4a", 0, 0, 0], ["Hg", "4c", 0, 0.546, 0.25], ["Se", "4c", 0, 0.9392, 0.25], ["Se", "8f", 0, 0.3772, 0.544]]}}, "measured": ["Measured at 153 K: a = 4.276 Å, b = 15.877 Å and c = 11.114 Å (Mitchell et al., Inorganic Chemistry, 2003; COD 4313801). The relaxed volume is 1.6% smaller. In the measured cell, the relaxed fractional coordinates put every atom within 0.05 Å of its measured place."], "notes_on_the_results": {"notes": ["Relaxed CsGdHgSe₃: space group Cmcm, 12 atoms in the primitive cell, 30.94 Å³ per atom, 6.51 g/cm³", "Neighbours: Cs has 8 Se (2 at 3.59, 2 at 3.74 and 4 at 3.77 Å). Gd has 6 Se (4 at 2.92 and 2 at 2.93 Å) [GdSe₆ octahedron, angles 85 to 95°]. Hg has 4 Se (2 at 2.62 and 2 at 2.74 Å) [HgSe₄ tetrahedron, angles 101 to 124°]. Se1 has 2 Hg at 2.74 Å, 2 Gd at 2.93 Å and 2 Cs at 3.59 Å. Se2 has 1 Hg at 2.62 Å, 2 Gd at 2.92 Å and 3 Cs (1 at 3.74 and 2 at 3.77 Å). The shortest Gd–Hg distance is 3.55 Å and Cs–Hg 3.94 Å.", "Formation energy: −1.237 eV per atom, from bcc Cs (space group Im-3m), hcp Gd (space group P6_3/mmc, antiferromagnetic in revPBE+D3, unlike the real metal), bcc Hg (space group Im-3m; revPBE+D3 puts this form 12 meV per atom lower than α-Hg) and trigonal Se (space group P3_121).", "Magnetism: antiferromagnetic, with no net moment. Spins are opposed in all of the Gd–Gd pairs at 4.23 Å and in all at 5.51 Å. The spins form alternating (112) layers, 3.3 Å apart. The pairs that Se bridges at over 140° are Gd–Se–Gd at 5.51 Å (140°), all opposed. The moments within atomic spheres, whose radii are about 0.4 of each atom's shortest bond and so grow with it, are Gd ±6.88 μB.", "This is the lowest state found from nine collinear starts. On the structure relaxed from parallel spins, rougher runs with fewer k-points give the states these energies in meV per Gd, by the share of Gd–Gd pairs that are opposed: this order (all at 4.23 Å, all at 5.51 Å and half at 8.24 Å), −4.9; all at 4.23 Å, half at 5.51 Å and half at 8.24 Å, −4.2; all at 4.23 Å, none at 5.51 Å and half at 8.24 Å, −3.4; none at 4.23 Å, all at 5.51 Å and none at 8.24 Å, −1.9; parallel, 0. With the full k-points, and relaxed only where that promised a gain, this state lies 4.2 meV per Gd below parallel spins. Relaxing this order promised next to no gain, so its structure is the one to which the parallel start relaxed. The list leaves out further states, from −1.9 up.", "Band gap (revPBE+D3): 1.39 eV, direct. That is in the zone of the magnetic cell, which is twice as large as the crystal's primitive cell and folds its bands."]}, "run_times": {"this_calculation": ["revPBE+D3 single point, 15 runs (spin-polarised): from 9 s (12 atoms, 20 k-points, light settings) to 38 s (12 atoms, 144 k-points) on 4 vCPUs (Intel Xeon), summing to 5.4 min.", "revPBE+D3 single point (24 atoms, 72 k-points, spin-polarised): 38 s on 16 vCPUs (Intel Xeon).", "revPBE+D3 relaxation (12 atoms, 24 k-points, spin-polarised, 7 steps): 35 s on 4 vCPUs (Intel Xeon).", "revPBE+D3 single point with band energies, 2 runs (24 atoms, 72 k-points, spin-polarised): 51 s (bands at 50 k-points) and 53 s (bands at 30 k-points) on 16 vCPUs.", "s-dftd3, D3 dispersion energies at several volumes (12 atoms): 1 s on 4 vCPUs (AMD EPYC).", "Together these used 62 vCPU-minutes."]}}